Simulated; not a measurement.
{"film": "CoSi2", "face": "CoSi₂(110)", "precursor": "Co(EtCp)2", "co_reactants": ["SiCl4", "H2"], "abbreviations": {"EtCpH": "1-ethylcyclopentadiene, C7H10", "EtCp": "ethylcyclopentadienyl, C7H9"}, "about": "A calculated cycle of thermal atomic layer deposition (ALD), in growth on one face of the film itself, so it says nothing of nucleation on another material. Its values are calculated, and use a measurement only where they say so. The precursor and the process may never have been tried, and volatility wasn't calculated. * marks an adsorbed species, (g) a gas and (s) a solid. Formulas show which atoms are joined, and no multiple bonds.", "caveat": "In rev-vdW-DF2's tests of this slab with Cl, CO and an adatom, a finer k-mesh than the energies' moved an energy of adsorption by up to 0.03 eV (1.8%), a wider cell (where the site was the same) by 0.02 eV (1.3%), and more held layers by 0.03 eV (1.8%), where the percentages are of those energies' mean size.", "series": ["Thermal ALD on CoSi₂(110) with SiCl4 and then H2, in which the metal's precursor changes", "Thermal ALD on CoSi₂(110) from Co(EtCp)2, in which the co-reactant changes", "Thermal ALD from Co(EtCp)2 and SiCl4 and then H2, in which the film or its face changes"], "conditions": "Co(EtCp)2 at 10 Pa for 2 s, then SiCl4 at 100 Pa for 10 s, then H2 at 100 Pa for 10 s, each followed by 5 s in vacuum.", "method": {"slab": "The slab was cut from the crystal at rev-vdW-DF2's lattice (a = 5.349 Å), and is 7.6 Å thick, with its lowest 60% of atoms held and Co and Si outermost. In rev-vdW-DF2 its surface energy is 16% above that of the lowest face that was tried, (111), at chemical potentials midway between those of the film's equilibria with its two neighbouring solids.", "dft": "Plane-wave PAW DFT in our DFT code. Each adsorbed fragment and each step was calculated alone on a slab about 11 to 14 Å wide. Learned potentials proposed poses and paths, and rev-vdW-DF2 gave the structures and the adsorbates' harmonic vibrations. r²SCAN+rVV10, optB88-vdW and RPBE are single points on those. optB88-vdW is close kin to rev-vdW-DF2, so their agreement shows little. RPBE has no dispersion, and can leave a molecule unbound on those structures, which acts as a false barrier to its landing, so its kinetics means little for bulky precursors.", "network": "The steps were listed by rule: the loss of each ligand, the scissions of small fragments, chosen transfers of H and of ligands, and the ways to volatile products. A step outside that list may be faster. A metal complex or silane that any of our cycles doses is taken only in the pose in which it lands, even where a step makes it on the face. Some have a form that is lower by 0.2 to about 2 eV, so such a step can be far too slow. A larger ligand breaks down only by the one or two routes that a rough search with the learned potential PET-MAD found easiest, and takes H in one order. That choice matters: for one Ru precursor, adding other cycles' carbon fragments cut the growth 7 to 600 times, and the precursor's own deposition thousands of times.", "rates": "Harmonic transition-state theory, on the adsorbates' own modes less a saddle's lowest, with those under 50 cm⁻¹ raised to that, and ideal gases with their full entropy. There's no tunnelling, and equivalent paths count once. Diffusion and a molecule's landing in its adsorbed state are assumed to have no barrier. An atom joins or leaves a solid, with no barrier, as a bare adatom. On a flat face a lone one usually lies well above the solid, so the last ligand may leave more easily at a real step or island. A metal atom can also do so with one of the face's O, as at a kink, and in a further run with one halogen. Either can give etching, which may or may not be real. Where DFT's layers of a compound film's own elements, or of Al or Zn, gather into islands, atoms also pass straight between those and the solids, which can speed etching as well as growth, though a step's values are a lone adatom's. Other atoms first have to leave theirs.", "simulation": "Our own mean-field rate equations, with 15 sites a nm² and nothing fitted to measurements, ran from the clean face for up to 100 cycles. Residues can go on building up for thousands, so even a growth that isn't marked as still changing may later fall, or stop. By-products never return, one with a metal, Si or B but no C or H leaves no faster than its vapour pressure in that functional allows (where it isn't also a reactant, and the calculated solids and 100 Pa of O2 can make it up; RPBE's is often many powers of ten above the others', and can give false etching), and the face keeps its structure. In a cycle, residues stay on top and block the face, and a solid that their chemical potentials favour is only noted. The precursor was also run by itself, on the steps that all its cycles on this face share, and once more with its metal's carbides, nitrides, oxides and phosphides free to grow and one atomic layer of the film within reach. Any carbon of its own can also become graphite, with no barrier, in a third such run, and in no other. In those three its own O, and its N except on a nitride, are crowded as its other fragments are. No other solid has a surface of its own, so the model can miss the growth of an oxide that ends a real window. The cycles ended sooner only where they repeated exactly, or were very slow to integrate. Any others are marked as still changing if their deposit varied by over 5% plus 0.005 atoms a nm² in the last 30, unless they swing. A swing's mean can depend on the time steps. The metal and each calculated compound of the film's two elements can grow, with no barrier to nucleation or to mixing, though a bare metal atom reaches a compound only through its pure solid, and one atomic layer of the earlier film can react in each cycle, or in the whole of a reactant's run by itself. Many windows rest on that depth. Si or B that nothing takes up stays adsorbed, so its dose limits itself by assumption. Bare foreign adatoms that are under 1e-20 a site name no solid, unless the face also holds islands of them, or bare carbon chains.", "crowding": "A fragment's binding weakens as in DFT's layers of it, or of one with the same two or more atoms other than H, and steeply beyond the densest, which a small cell can make too sharp for a large ligand. Any other, and NH3, is raised by the layer's spreading pressure times its van der Waals footprint, and if it's volatile by at most its binding. Any attraction in DFT's layers is left out, unless single atoms gather into islands. A gas with a calculated vapour pressure counts as volatile above 1e-4 Pa, a sharp switch that can itself start or stop the growth. Only this cycle's own layers lend their curves, so another cycle on this face may crowd the same fragment differently. A molecule that may lie on top of the layer takes almost no room, so one that evaporates slowly can pile up past a layer. A metal complex's saddle is raised as its reactants are, and any other by the mean of its two sides. There are no hydrogen bonds between unlike species, so NH3 and H2O are hindered too much. In 5678 of our rev-vdW-DF2 calculations of a fragment or a saddle in a layer of another, made after this rule was chosen, the mean rise was 0.52 eV, and 0.80 eV by this rule, whose mean error was 0.50 eV (77% of the rises' mean size). 40% of those layers were of O, CO, Cl or F, and 75% on pure metals. A full layer can jam, since a step's products need their whole size in it, which can give a false lack of growth. Growth can be very sensitive to those sizes: making one residue 7% smaller cut one cycle's a hundredfold, and giving fragments that differ only in H their own sizes, in place of one, moved some onsets by over 200 K, in several functionals alike. The model also assumes that H crowds only H, that bare metal atoms crowd only each other, that a co-reactant's own O, N, halogen, Si, B, Al or Zn species crowd only each other (but for O beside a halide or oxide precursor), and that all the rest crowd each other. In DFT's layers those groups do crowd each other. The assumption stands in for a real layer's defects and for reactions on top of it, so the groups' amounts can add up to more than a real face holds. One further run has a single group. Where a layer was calculated in two cells, and its lone fragment binds more strongly in the wider one than in the narrower, that gain is left out, as is any smaller repulsion."}, "checks_against_measurements": ["This model missed our pass mark against published processes (70% of each outcome right, and temperatures within 50 K, better than guessing their median and 75% in order). So did an earlier version, whose cases guided its changes. It ran at its own doses, on flat faces, and is fitted to no case, but wasn't built blind to any. Growth counted, self-limited or not, at any temperature that the paper tried, unless one foreign solid stayed favoured. The figures are rev-vdW-DF2's. Its new cases are too few for a pass. Of 6 processes that grew the metal, it grew it in 3, but all of those are just old cases with one more dose. In 6 that grew an oxide or a nitride, it grew no metal, but nothing else either. For 7 precursors, its temperatures of decomposition were a mean 219 K from the published ones (42% of the absolute temperature; +162 K with its sign), or 120 K (23%; +40 K) if their carbon can become graphite, against 85 K for guessing their median. Many of the published ones are only upper bounds, and one is disputed. On the old cases, which are no test of the changes, it grew the metal in 19 of the 24 that did (RPBE in 4, and rev-vdW-DF2 in 2 if every adsorbate crowds every other), and wrongly in 3 of the 11 that didn't. It was off by 78 K (16%; +58 K) in 18 lowest reported temperatures of growth, against 47 K for guessing, and by 267 K (50%; +255 K) in 8 of decomposition, or 126 K (24%; +37 K) with graphite, against 86 K. Temperatures outside 50 to 650 °C count as those ends, and without graphite 9 of the 15 precursors didn't decompose below 650 °C. Most of the processes that grew the metal burn the ligands of Ru, Rh or Ir, and none confirms the model's growth from a chloride, or of a silicide or an aluminide.", "The model also missed our pass mark on published processes for Co, Cu, Ni, Pt, W and four nitrides, with no silicide or aluminide among them. They were listed beforehand, but the model was then changed after runs on closely related cycles, and a few weren't calculated. In rev-vdW-DF2 it grew the metal in 13 of 15 that did (7 if every adsorbate crowds every other, and 4 in RPBE), though two of those were only a Cu precursor's own decomposition. The count stayed at 13 until more of nitrogen's steps were added, which made it 14, but that came after these results had been seen, so the gain is no test. It grew the metal in just 2 of 12 more that had been set aside as poorer tests. It grew a conducting nitride in 2 of 10 that did, and only from 450 °C. Of 28 that gave an oxide, another nitride or nothing, it wrongly grew the conductor in 11 (4 with that crowding), and nothing in 14. With O₂ or O₃ as the only co-reactant, all 12 processes of Co, Cu, Ni and W really gave oxides, but it gave the metal in 7. It was off by a mean 122 K (23% of the absolute temperature; +89 K with its sign) in 11 lowest reported temperatures of growth, most of all on the nitrides, against 79 K for guessing their median. In 11 temperatures of decomposition, many only bounds and none on Cu or Ni, it was off by 264 K (51%; +264 K), or 135 K (26%; +84 K) with graphite, against 66 K. Those figures count as 650 °C the 2 that didn't grow below that, and the 7 that didn't decompose (1 with graphite).", "Against the tabulated enthalpies of 26 whole reactions of 12 precursors (halides, carbonyls and RuO₄), for each molecule of precursor, the mean absolute error was 1.57 eV (47% of the mean size) in rev-vdW-DF2, 1.59 (47%) in r²SCAN+rVV10, 1.94 (57%) in optB88-vdW and 1.76 (52%) in RPBE. Every one was too far uphill in every method, so the methods' spread doesn't show this error. VASP repeated three of them in all but RPBE, and was a further 0.05 to 0.36 eV uphill (2% to 13% of the error). In rev-vdW-DF2, 93 differences between them of over 0.3 eV (5.1 on average) were 15% off, and 95% had the right sign. So rev-vdW-DF2 missed our pass mark (0.5 eV and 15%). For 3 that burn two precursors' ligands, the mean absolute error was 5.53 eV (8.9% of the mean size) in rev-vdW-DF2, 4.46 (7.1%) in r²SCAN+rVV10, 5.67 (9.1%) in optB88-vdW and 4.88 (7.8%) in RPBE. So rev-vdW-DF2 missed our pass mark (the same).", "Against 15 barriers of small molecules on Ru, Rh, Ir and NiAl, derived from measurements (three are those of functionals that match molecular beams, one of them RPBE), the mean absolute error was 0.41 eV (46% of the mean size) in rev-vdW-DF2, 0.50 (55%) in r²SCAN+rVV10, 0.35 (39%) in optB88-vdW and 0.16 (18%) in RPBE. On average rev-vdW-DF2 put the 7 from the gas 0.56 eV (77%) too low, the 5 splittings on the surface 0.29 eV (31%) too low and the 3 recombinations 0.28 eV (22%) too high. In rev-vdW-DF2, 29 differences between them of over 0.2 eV (0.87 on average) were 58% off, and 86% had the right sign. So rev-vdW-DF2 missed our pass mark (0.2 eV and 25%, with differences under 50% off and 85% right in sign). RPBE met it. Trends between faces are barely tested. No measured case had a halogen, a precursor or a large ligand, or was on Mo or a silicide.", "Against 9 binding energies of H, O and small molecules on Ru, Rh and Ir, derived from measurements, the mean absolute error was 0.33 eV (29% of the mean size) in rev-vdW-DF2, 0.49 (43%) in r²SCAN+rVV10, 0.33 (29%) in optB88-vdW and 0.29 (25%) in RPBE. In rev-vdW-DF2, all of them were too strong. RPBE's error is mostly that of NH₃ and two alkanes, which it binds too weakly or not at all. In rev-vdW-DF2, 7 differences between them of over 0.2 eV (0.61 on average) were 25% off, and 100% had the right sign. So rev-vdW-DF2 missed our pass mark (0.2 eV and 25%, with differences under 50% off and 85% right in sign). Trends between faces are barely tested. No measured case had a halogen, a precursor or a large ligand, or was on Mo or a compound."], "this_network": {"fragments": 77, "steps": {"with a saddle": 100, "with no saddle on their lowest proposed path": 2, "dropped, since a fragment of theirs falls apart by itself": 2}, "layers": 13}, "how_steps_are_given": "Each functional's list is the reaction energy and the barrier (electronic, in eV), and log10 of the rate constant per second at 200, 300 and 400 °C. All are for the bare face, and count from reactants that lie apart, so crowding changes them. A rate is the constant times each reactant's coverage, and a landing's is for one site at its dose's pressure. The bonds and the prefactor are rev-vdW-DF2's, and the prefactor goes with the electronic barrier at 300 °C. The lists of fastest steps rank only scissions, chosen transfers and desorption, and not additions or most other reverse steps, which may be faster.", "cycle": {"simulation": "rev-vdW-DF2's at 425 °C", "outcome": "self-limited growth, with solid C favoured", "its last cycle's balance for each Co atom, to two figures, without traces but with side reactions, which an endless supply of gas can make huge": "Co(EtCp)2(g) + 2.1 SiCl4(g) + 9.3 H2(g) → 0.99 CoSi2(s) + 0.32 cyclo[C(CHCH3)CHCHCHCH](g) + 0.17 CH3CHCH2(g) + 0.43 CH3CCH(g) + 0.14 SiCl2(g) + 4 C2H4(g) + 0.14 C2H2(g) + 1.7 CH4(g) + 8.2 HCl(g)", "route": "One closed route along that cycle's net flows, for one unit of CoSi2. Others run beside it, so its net reaction needn't be the balance.", "net": {"reaction": "Co(EtCp)2(g) + 2 SiCl4(g) + 9 H2(g) → CoSi2(s) + 7 C2H4(g) + 8 HCl(g)", "electronic energy, and free energy at 200, 300 and 400 °C with each gas at 1 bar, in eV": {"rev-vdW-DF2": [6.46, 3.75, 3.08, 2.44], "r²SCAN+rVV10": [7.03, 4.32, 3.64, 3.0], "optB88-vdW": [6.77, 4.06, 3.38, 2.74], "RPBE": [4.66, 1.95, 1.28, 0.64]}, "agreement": "The functionals agree on the sign at 300 °C, where they differ by up to 2.36 eV, or 83% of its mean size.", "by_other_methods": {"about": "Enthalpy at 298 K, partly from measurement. The gases and the solid's free atoms are in each method, in Gaussians, with rev-vdW-DF2's vibrations. The atoms condense by their elements' measured enthalpies of sublimation (CRC Handbook, 2000), and a compound forms from its elements in rev-vdW-DF2. It has no spin–orbit coupling, whose lowering of a heavy atom would put deposition further downhill. No rate or simulation uses it. Against the tabulated enthalpies of 12 reductions of gaseous halides and oxides by H₂, the mean absolute error was 0.46 eV (20% of the mean size) in ωB97M-V, 0.55 (23%) in ωB97M(2) and 0.35 (15%) in CCSD(T). So ωB97M-V missed our pass mark (0.5 eV and 15%). On the 26 reactions by which the slabs' methods were checked, the mean absolute error was 0.72 eV (21% of the mean size) in ωB97M-V, 0.85 (25%) in ωB97M(2) and 0.32 (9.4%) in CCSD(T). On the 3 that burn ligands, the mean absolute error was 1.68 eV (2.7% of the mean size) in ωB97M-V, 1.68 (2.7%) in ωB97M(2) and 0.32 (2.1%) in CCSD(T) (on the 1 that gave a value). No scored case had Rh or Ir. The double hybrid ωB97M(2) can break down on Ni and Co complexes: it gives 4.0 eV for Ni(CO)4 → Ni + 4 CO, over twice CCSD(T)'s 1.9. No scored case had Co.", "enthalpy_at_25_°C_eV": {"ωB97M-V": 6.17, "ωB97M(2)": 7.85}}}, "doses": [{"dose": "Co(EtCp)2", "sum": "Co(EtCp)2(g) + 2 Si* → CoSi2(s) + 2 cyclo[CCCHCHCH]* + 4/3 CCC* + 6 H2(g)", "steps": [{"step": "Co(EtCp)2(g) → Co(EtCp)2*", "rev-vdW-DF2": [-1.75, 0.0, 3.7, 3.7, 3.6], "r²SCAN+rVV10": [-1.74, 0.0, 3.7, 3.7, 3.6], "optB88-vdW": [-1.89, 0.0, 3.7, 3.7, 3.6], "RPBE": [-0.47, 0.0, 1.4, 0.8, 0.5]}, {"step": "Co(EtCp)2* → Co(cyclo[C(CHCH3)CHCHCHCH])(EtCp)* + H*", "rev-vdW-DF2": [0.11, 0.92, 3.9, 5.4, 6.4], "r²SCAN+rVV10": [-0.15, 0.92, 3.9, 5.4, 6.4], "optB88-vdW": [0.26, 1.03, 2.7, 4.4, 5.6], "RPBE": [1.45, 1.45, -2.8, -0.4, 1.3], "bonds_at_the_saddle": "C–H 1.57 Å", "log10_prefactor": 13.5}, {"step": "Co(cyclo[C(CHCH3)CHCHCHCH])(EtCp)* → Co(EtCp)* + cyclo[C(CHCH3)CHCHCHCH]*", "rev-vdW-DF2": [-1.92, 7.5, 8.6, 9.4], "r²SCAN+rVV10": [-2.1, 0.5, 8.7, 9.6, 10.3], "optB88-vdW": [-1.89, 0.49, 8.8, 9.7, 10.3], "RPBE": [-2.22, 0.46, 9.1, 9.9, 10.5], "bonds_at_the_saddle": "Co–C 2.64 Å", "log10_prefactor": 14.0}, {"step": "Co(EtCp)* → Co* + (EtCp)*", "rev-vdW-DF2": [-0.3, 0.36, 9.8, 10.4, 10.8], "r²SCAN+rVV10": [-0.31, 0.49, 8.4, 9.2, 9.8], "optB88-vdW": [-0.13, 0.48, 8.5, 9.3, 9.9], "RPBE": [-0.07, 0.59, 7.3, 8.3, 9.1], "bonds_at_the_saddle": "Co–C 2.79 Å", "log10_prefactor": 13.5}, {"step": "(EtCp)* → cyclo[C(CHCH3)CHCHCHCH]* + H*", "rev-vdW-DF2": [-0.24, 0.14, 10.9, 11.0, 11.0], "r²SCAN+rVV10": [-0.39, 0.07, 11.6, 11.5, 11.5], "optB88-vdW": [-0.23, 0.19, 10.4, 10.5, 10.6], "RPBE": [0.2, 0.58, 6.2, 7.0, 7.6], "bonds_at_the_saddle": "C–H 1.54 Å", "log10_prefactor": 12.2}, {"step": "cyclo[C(CHCH3)CHCHCHCH]* → cyclo[C(CCH3)CHCHCHCH]* + H*", "times": "2", "rev-vdW-DF2": [0.05, 1.08, 3.7, 5.6, 6.9], "r²SCAN+rVV10": [-0.06, 1.05, 4.1, 5.8, 7.1], "optB88-vdW": [0.06, 1.19, 2.6, 4.6, 6.1], "RPBE": [0.1, 1.15, 3.1, 5.0, 6.4], "bonds_at_the_saddle": "C–H 1.89 Å", "log10_prefactor": 15.1}, {"step": "cyclo[C(CCH3)CHCHCHCH]* → cyclo[C(CCH2)CHCHCHCH]* + H*", "times": "2", "rev-vdW-DF2": [0.59, 0.85, 4.1, 5.5, 6.6], "r²SCAN+rVV10": [0.51, 0.79, 4.7, 6.1, 7.0], "optB88-vdW": [0.68, 0.98, 2.7, 4.4, 5.6], "RPBE": [0.72, 0.97, 2.9, 4.6, 5.7], "bonds_at_the_saddle": "C–H 1.59 Å", "log10_prefactor": 13.0}, {"step": "cyclo[C(CCH2)CHCHCHCH]* → cyclo[C(CCH2)CCHCHCH]* + H*", "times": "2", "rev-vdW-DF2": [-0.05, 0.68, 7.6, 8.8, 9.6], "r²SCAN+rVV10": [-0.12, 0.68, 7.6, 8.8, 9.6], "optB88-vdW": [-0.09, 8.4, 9.4, 10.1], "RPBE": [-0.2, 0.48, 9.7, 10.5, 11.1], "bonds_at_the_saddle": "C–H 1.67 Å", "log10_prefactor": 14.8}, {"step": "cyclo[C(CCH2)CCHCHCH]* → cyclo[CCCHCHCH]* + CH2C*", "times": "2", "rev-vdW-DF2": [0.45, 1.8, -5.1, -1.8, 0.5], "r²SCAN+rVV10": [0.48, 1.91, -6.2, -2.8, -0.3], "optB88-vdW": [0.24, 1.8, -5.1, -1.8, 0.5], "RPBE": [0.5, 1.78, -4.9, -1.6, 0.6], "bonds_at_the_saddle": "C–C 2.36 Å", "log10_prefactor": 14.0}, {"step": "CH2C* → CHC* + H*", "times": "2", "rev-vdW-DF2": [0.41, 1.16, 2.1, 4.0, 5.4], "r²SCAN+rVV10": [0.14, 0.96, 4.3, 5.8, 6.9], "optB88-vdW": [0.56, 1.36, 0.0, 2.3, 3.9], "RPBE": [0.53, 1.21, 1.6, 3.6, 5.1], "bonds_at_the_saddle": "C–H 1.55 Å", "log10_prefactor": 14.3}, {"step": "CHC* → C2* + H*", "times": "2", "rev-vdW-DF2": [0.43, 1.29, 0.8, 3.1, 4.6], "r²SCAN+rVV10": [0.31, 1.4, -0.4, 2.0, 3.7], "optB88-vdW": [0.41, 1.31, 0.6, 2.9, 4.5], "RPBE": [0.49, 1.3, 0.7, 2.9, 4.5], "bonds_at_the_saddle": "C–H 1.61 Å", "log10_prefactor": 14.4}, {"step": "C2* → 2 C*", "times": "2/3", "rev-vdW-DF2": [0.64, 1.59, -3.5, -0.6, 1.4], "r²SCAN+rVV10": [0.49, 1.84, -6.2, -2.8, -0.5], "optB88-vdW": [0.66, 1.55, -3.1, -0.3, 1.7], "RPBE": [0.55, 1.69, -4.5, -1.5, 0.7], "bonds_at_the_saddle": "C–C 2.17 Å", "log10_prefactor": 13.3}, {"step": "C2* + C* → CCC*", "times": "4/3", "rev-vdW-DF2": [-0.55, 1.29, -0.4, 2.0, 3.6], "r²SCAN+rVV10": [-0.35, 1.52, -2.9, -0.1, 1.9], "optB88-vdW": [-0.49, 1.3, -0.5, 1.9, 3.5], "RPBE": [-0.46, 1.43, -1.9, 0.8, 2.6], "bonds_at_the_saddle": "C–C 2.22 Å", "log10_prefactor": 13.3}, {"step": "2 H* → H2*", "times": "6", "rev-vdW-DF2": [0.13, 0.34, 10.7, 11.4, 11.8], "r²SCAN+rVV10": [0.29, 0.49, 9.2, 10.1, 10.7], "optB88-vdW": [0.09, 0.34, 10.7, 11.4, 11.8], "RPBE": [0.07, 0.31, 11.1, 11.7, 12.1], "bonds_at_the_saddle": "H–H 1.38 Å", "log10_prefactor": 14.4}, {"step": "H2* → H2(g)", "times": "6", "rev-vdW-DF2": [0.39, 0.39, 11.3, 11.8, 12.2], "r²SCAN+rVV10": [0.52, 0.52, 9.9, 10.7, 11.2], "optB88-vdW": [0.36, 0.36, 11.6, 12.1, 12.4], "RPBE": [0.22, 0.22, 13.0, 13.1, 13.1], "log10_prefactor": 15.3}, {"step": "Co* → Co(s)", "reaction_energy_eV": {"rev-vdW-DF2": 1.18, "r²SCAN+rVV10": 1.08, "optB88-vdW": 1.07, "RPBE": 1.26}}, {"step": "1/2 Co(s) + Si* → 1/2 CoSi2(s)", "times": "2", "reaction_energy_eV": {"rev-vdW-DF2": -0.68, "r²SCAN+rVV10": -0.55, "RPBE": -0.56}}]}, {"dose": "SiCl4", "sum": "2 SiCl4(g) + 6 Si* → 8 SiCl*", "steps": [{"step": "SiCl4(g) → SiCl4*", "times": "2", "rev-vdW-DF2": [-0.42, 0.0, 4.8, 4.8, 4.7], "r²SCAN+rVV10": [-0.51, 0.0, 4.8, 4.8, 4.7], "optB88-vdW": [-0.53, 0.0, 4.8, 4.8, 4.7], "RPBE": [0.26, 0.26, -1.3, -0.6, 0.0]}, {"step": "SiCl4* → SiCl3* + Cl*", "times": "2", "rev-vdW-DF2": [-0.99, 0.47, 7.2, 8.1, 8.7], "r²SCAN+rVV10": [-1.09, 0.6, 5.8, 6.9, 7.7], "optB88-vdW": [-0.89, 0.51, 6.8, 7.8, 8.4], "RPBE": [-0.53, 0.81, 3.6, 5.0, 6.1], "bonds_at_the_saddle": "Si–Cl 2.06 Å", "log10_prefactor": 12.2}, {"step": "SiCl3* → SiCl2* + Cl*", "times": "2", "rev-vdW-DF2": [-0.01, 0.15, 10.9, 11.2, 11.4], "r²SCAN+rVV10": [-0.1, 0.13, 11.2, 11.4, 11.6], "optB88-vdW": [0.0, 0.17, 10.6, 11.0, 11.2], "RPBE": [0.01, 0.17, 10.6, 11.0, 11.2], "bonds_at_the_saddle": "Cl–Si 2.56 Å", "log10_prefactor": 12.5}, {"step": "SiCl2* → SiCl* + Cl*", "times": "2", "rev-vdW-DF2": [-0.48, 0.34, 9.2, 9.9, 10.3], "r²SCAN+rVV10": [-0.7, 0.31, 9.6, 10.1, 10.5], "optB88-vdW": [-0.32, 0.47, 7.9, 8.7, 9.3], "RPBE": [-0.48, 0.35, 9.2, 9.8, 10.2], "bonds_at_the_saddle": "Si–Cl 2.61 Å", "log10_prefactor": 12.8}, {"step": "Cl* + Si* → SiCl*", "times": "6", "rev-vdW-DF2": [-0.43, 0.52, 7.6, 8.6, 9.2], "r²SCAN+rVV10": [-0.47, 0.76, 5.0, 6.4, 7.4], "optB88-vdW": [-0.31, 0.54, 7.4, 8.4, 9.1], "RPBE": [-0.6, 6.7, 7.8, 8.6], "bonds_at_the_saddle": "Si–Cl 2.77 Å", "log10_prefactor": 13.1}]}, {"dose": "H2", "sum": "2 cyclo[CCCHCHCH]* + 4/3 CCC* + 15 H2(g) + 8 SiCl* → 7 C2H4(g) + 8 HCl(g) + 8 Si*", "steps": [{"step": "cyclo[CCCHCHCH]* → CHCHCCCH*", "times": "2", "rev-vdW-DF2": [0.64, 1.93, -5.6, -2.2, 0.2], "r²SCAN+rVV10": [0.66, 1.84, -4.6, -1.4, 0.9], "optB88-vdW": [0.62, 2.11, -7.4, -3.7, -1.1], "RPBE": [0.62, 2.04, -6.7, -3.2, -0.6], "bonds_at_the_saddle": "C–C 2.24 Å", "log10_prefactor": 14.8}, {"step": "CHCHCCCH* → CHCC* + C2H2*", "times": "2", "rev-vdW-DF2": [0.16, 1.52, -2.1, 0.7, 2.6], "r²SCAN+rVV10": [-0.2, 1.37, -0.5, 2.0, 3.7], "optB88-vdW": [0.31, 1.66, -3.6, -0.6, 1.5], "RPBE": [0.23, 1.56, -2.6, 0.3, 2.3], "bonds_at_the_saddle": "C–C 2.20 Å", "log10_prefactor": 14.0}, {"step": "H2(g) → H2*", "times": "15", "rev-vdW-DF2": [-0.39, 0.0, 5.8, 5.7, 5.7], "r²SCAN+rVV10": [-0.52, 0.0, 5.8, 5.7, 5.7], "optB88-vdW": [-0.36, 0.0, 5.8, 5.7, 5.7], "RPBE": [-0.22, 0.0, 5.7, 5.5, 5.3]}, {"step": "SiCl* → Cl* + Si*", "times": "8", "rev-vdW-DF2": [0.43, 0.95, 2.8, 4.5, 5.8], "r²SCAN+rVV10": [0.47, 1.23, -0.3, 2.0, 3.6], "optB88-vdW": [0.31, 0.86, 3.8, 5.4, 6.5], "RPBE": [0.6, 1.21, 0.0, 2.2, 3.8], "bonds_at_the_saddle": "Si–Cl 2.77 Å", "log10_prefactor": 12.9}, {"step": "H2* → 2 H*", "times": "15", "rev-vdW-DF2": [-0.13, 0.21, 12.0, 12.3, 12.5], "r²SCAN+rVV10": [-0.29, 0.2, 12.2, 12.5, 12.7], "optB88-vdW": [-0.09, 0.25, 11.7, 12.0, 12.3], "RPBE": [-0.07, 0.24, 11.8, 12.1, 12.3], "bonds_at_the_saddle": "H–H 1.38 Å", "log10_prefactor": 14.2}, {"step": "CCC* + H* → CHCC*", "times": "4/3", "rev-vdW-DF2": [-0.86, 0.58, 7.5, 8.5, 9.3], "r²SCAN+rVV10": [-0.82, 0.7, 6.2, 7.5, 8.4], "optB88-vdW": [-0.88, 7.2, 8.3, 9.1], "RPBE": [-0.93, 0.6, 7.2, 8.3, 9.1], "bonds_at_the_saddle": "C–H 1.77 Å", "log10_prefactor": 13.6}, {"step": "CHCC* → C2* + CH*", "times": "10/3", "rev-vdW-DF2": [0.5, 1.64, -4.0, -1.0, 1.1], "r²SCAN+rVV10": [0.31, 1.75, -5.1, -2.0, 0.3], "optB88-vdW": [0.46, 1.6, -3.5, -0.6, 1.4], "RPBE": [0.43, 1.61, -3.6, -0.7, 1.3], "bonds_at_the_saddle": "C–C 2.26 Å", "log10_prefactor": 13.4}, {"step": "C2* + H* → CHC*", "times": "10/3", "rev-vdW-DF2": [-0.43, 0.86, 4.5, 6.0, 7.1], "r²SCAN+rVV10": [-0.31, 1.09, 2.0, 4.0, 5.4], "optB88-vdW": [-0.41, 0.9, 4.0, 5.7, 6.8], "RPBE": [-0.49, 0.81, 5.0, 6.4, 7.5], "bonds_at_the_saddle": "C–H 1.61 Å", "log10_prefactor": 13.6}, {"step": "CHC* + H* → C2H2*", "times": "10/3", "rev-vdW-DF2": [-1.01, 0.82, 4.9, 6.4, 7.4], "r²SCAN+rVV10": [-0.97, 0.94, 3.6, 5.3, 6.4], "optB88-vdW": [-1.03, 0.9, 4.0, 5.6, 6.7], "RPBE": [-1.07, 0.85, 4.6, 6.1, 7.1], "bonds_at_the_saddle": "C–H 1.60 Å", "log10_prefactor": 13.6}, {"step": "C2H2* + H* → CH2CH*", "times": "16/3", "rev-vdW-DF2": [-0.11, 6.6, 7.7, 8.5], "r²SCAN+rVV10": [0.11, 0.74, 5.2, 6.6, 7.6], "optB88-vdW": [-0.18, 0.63, 6.4, 7.6, 8.4], "RPBE": [-0.22, 0.58, 6.9, 8.0, 8.8], "bonds_at_the_saddle": "C–H 1.45 Å", "log10_prefactor": 13.1}, {"step": "CH* + H* → CH2*", "times": "5/3", "rev-vdW-DF2": [-0.41, 0.88, 4.1, 5.7, 6.9], "r²SCAN+rVV10": [-0.22, 1.2, 0.8, 3.0, 4.6], "optB88-vdW": [-0.49, 0.8, 5.0, 6.5, 7.5], "RPBE": [-0.45, 0.85, 4.4, 6.0, 7.1], "bonds_at_the_saddle": "C–H 1.68 Å", "log10_prefactor": 13.5}, {"step": "CH2* + CH* → CH2CH*", "times": "5/3", "rev-vdW-DF2": [0.04, 1.2, 0.1, 2.3, 3.9], "r²SCAN+rVV10": [0.27, 1.44, -2.5, 0.2, 2.1], "optB88-vdW": [0.04, 1.18, 0.2, 2.5, 4.0], "RPBE": [0.04, 1.23, -0.3, 2.0, 3.6], "bonds_at_the_saddle": "C–C 2.06 Å", "log10_prefactor": 12.9}, {"step": "CH2CH* + H* → C2H4*", "times": "7", "rev-vdW-DF2": [-0.28, 0.79, 4.6, 6.1, 7.1], "r²SCAN+rVV10": [-0.17, 0.72, 5.4, 6.7, 7.6], "optB88-vdW": [-0.41, 0.9, 3.5, 5.1, 6.3], "RPBE": [-0.44, 0.85, 4.0, 5.5, 6.6], "bonds_at_the_saddle": "C–H 1.46 Å", "log10_prefactor": 13.0}, {"step": "C2H4* → C2H4(g)", "times": "7", "rev-vdW-DF2": [1.42, 1.42, 2.6, 5.1, 6.8], "r²SCAN+rVV10": [1.61, 1.61, 0.6, 3.5, 5.4], "optB88-vdW": [1.48, 1.48, 1.9, 4.5, 6.3], "RPBE": [0.85, 0.85, 8.7, 10.1, 11.1], "log10_prefactor": 17.6}, {"step": "Cl* + H* → HCl*", "times": "8", "rev-vdW-DF2": [1.09, 1.17, 1.6, 3.7, 5.1], "r²SCAN+rVV10": [1.31, 1.41, -1.0, 1.5, 3.3], "optB88-vdW": [1.06, 1.15, 1.7, 3.8, 5.2], "RPBE": [0.92, 1.01, 3.2, 5.0, 6.3], "bonds_at_the_saddle": "Cl–H 1.47 Å", "log10_prefactor": 13.9}, {"step": "HCl* → HCl(g)", "times": "8", "rev-vdW-DF2": [0.28, 0.28, 11.7, 12.0, 12.2], "r²SCAN+rVV10": [0.34, 0.34, 10.9, 11.4, 11.7], "optB88-vdW": [0.31, 0.31, 11.3, 11.7, 12.0], "RPBE": [-0.08, 0.0, 13.0, 13.1, 13.1], "log10_prefactor": 14.4}]}]}, "competing_reactions": {"fastest_steps_of_each_reactant_and_ligand": {"Co(EtCp)2*": [{"step": "Co(EtCp)2* → Co(cyclo[C(CHCH3)CHCHCHCH])(EtCp)* + H*", "values": "as above"}, {"step": "Co(EtCp)2* → Co(EtCp)2(g)", "rev-vdW-DF2": [1.75, 1.75, 1.6, 4.6, 6.7], "r²SCAN+rVV10": [1.74, 1.74, 1.7, 4.7, 6.8], "optB88-vdW": [1.89, 1.89, 0.2, 3.4, 5.7], "RPBE": [0.47, 0.47, 13.0, 13.1, 13.1], "log10_prefactor": 20.0}, {"step": "Co(EtCp)2* + H* → Co(EtCp)* + EtCpH*", "note": "Its top is the highest of several saddles.", "rev-vdW-DF2": [-1.86, 1.65, -3.8, -0.9, 1.1], "r²SCAN+rVV10": [-2.09, 1.51, -2.3, 0.3, 2.2], "optB88-vdW": [-1.77, 1.67, -4.1, -1.1, 0.9], "RPBE": [-0.87, 2.05, -8.1, -4.4, -1.9], "bonds_at_the_saddle": "Co–C 2.01 Å, C–H 2.88 Å", "log10_prefactor": 13.6}], "SiCl4*": [{"step": "SiCl4* → SiCl4(g)", "rev-vdW-DF2": [0.42, 0.42, 11.8, 12.4, 12.7], "r²SCAN+rVV10": [0.51, 0.51, 10.9, 11.6, 12.1], "optB88-vdW": [0.53, 0.53, 10.6, 11.4, 11.9], "RPBE": [-0.26, 0.0, 13.0, 13.1, 13.1], "log10_prefactor": 16.1}, {"step": "SiCl4* → SiCl3* + Cl*", "values": "as above"}], "H2*": [{"step": "H2* → 2 H*", "values": "as above"}, {"step": "H2* → H2(g)", "values": "as above"}], "(EtCp)*": [{"step": "(EtCp)* → cyclo[C(CHCH3)CHCHCHCH]* + H*", "values": "as above"}, {"step": "(EtCp)* → CH3CH2CCHCHCHCH*", "rev-vdW-DF2": [0.03, 0.79, 4.5, 5.8, 6.8], "r²SCAN+rVV10": [-0.14, 0.57, 6.8, 7.8, 8.4], "optB88-vdW": [0.09, 0.91, 3.1, 4.7, 5.9], "RPBE": [0.34, 0.97, 2.5, 4.2, 5.4], "bonds_at_the_saddle": "C–C 2.11 Å", "log10_prefactor": 12.8}]}, "the_precursor_alone": {"about": "One dose and purge of the precursor on the clean face at 400 °C, in rev-vdW-DF2's simulation.", "gases_given_off_less_taken_up_per_nm2": {"H2(g)": 6.6, "Co(EtCp)2(g)": -1.2, "cyclo[C(CHCH3)CHCHCHCH](g)": 0.012}, "left_on_each_nm2": {"Si*": 7.0, "Co*": 3.9, "cyclo[CCCHCHCH]*": 1.6, "CCC*": 0.89, "cyclo[C(CCH2)CCHCHCH]*": 0.82, "C2*": 0.17}, "one_of_its_routes": "Co(EtCp)2(g) → Co* + 2 cyclo[C(CCH2)CCHCHCH]* + 4 H2(g)", "steps": [{"step": "Co(EtCp)2(g) → Co(EtCp)2*", "values": "as above"}, {"step": "Co(EtCp)2* → Co(cyclo[C(CHCH3)CHCHCHCH])(EtCp)* + H*", "values": "as above"}, {"step": "Co(cyclo[C(CHCH3)CHCHCHCH])(EtCp)* → Co(EtCp)* + cyclo[C(CHCH3)CHCHCHCH]*", "values": "as above"}, {"step": "Co(EtCp)* → Co* + (EtCp)*", "values": "as above"}, {"step": "(EtCp)* → cyclo[C(CHCH3)CHCHCHCH]* + H*", "values": "as above"}, {"step": "cyclo[C(CHCH3)CHCHCHCH]* → cyclo[C(CCH3)CHCHCHCH]* + H*", "times": "2", "values": "as above"}, {"step": "cyclo[C(CCH3)CHCHCHCH]* → cyclo[C(CCH2)CHCHCHCH]* + H*", "times": "2", "values": "as above"}, {"step": "cyclo[C(CCH2)CHCHCHCH]* → cyclo[C(CCH2)CCHCHCH]* + H*", "times": "2", "values": "as above"}, {"step": "2 H* → H2*", "times": "4", "values": "as above"}, {"step": "H2* → H2(g)", "times": "4", "values": "as above"}]}, "by_thermodynamics": {"about": "Each reactant's most favourable overall reaction by itself or with the film, whatever its rate, among the calculated solids and this network's gases, by rev-vdW-DF2's free energy at 300 °C.", "Co(EtCp)2": {"reaction": "15 CoSi2(s) + Co(EtCp)2(g) → 16 CoSi(s) + 14 SiC(s) + 9 H2(g)", "electronic energy, and free energy at 200, 300 and 400 °C with each gas at 1 bar, in eV": {"rev-vdW-DF2": [-6.59, -11.88, -12.59, -13.29], "r²SCAN+rVV10": [-6.33, -11.62, -12.33, -13.03], "optB88-vdW": [-7.06, -12.35, -13.06, -13.76], "RPBE": [-2.45, -7.74, -8.45, -9.15]}, "agreement": "The functionals agree on the sign at 300 °C, where they differ by up to 4.61 eV, or 40% of its mean size."}, "SiCl4": "none", "H2": "none"}, "decomposition_in_the_gas": {"method": "Single points in Gaussian bases in our DFT code, on PBE0-D3(BJ) structures, for the single steps that a search with the learned potential OrbMol-v2 found likeliest. Saddles have transition-state theory's rates, and bonds that break without one a ceiling, from rejoining at every collision. The rates are for 10 Pa of the vapour in 100 Pa of N2, and are forward ones alone, so less is lost where the products rejoin. Surfaces, chains and routes of several steps aren't counted, and can be far faster. Against 5 measured rates of silanes' and aluminium alkyls' eliminations at high pressure, the rates were off by a mean factor of 18.1 in ωB97M-V, 19.8 in PBE0-D3(BJ) and 86.0 in r²SCAN-D4. As free-energy barriers, in ωB97M-V, 8 differences between them of over 0.2 eV (0.68 on average) were 29% off, and 100% had the right sign. So ωB97M-V missed our pass mark (tenfold, with differences under 50% off and 85% right in sign). No transition metal's rate was checked, nor the slowing at low pressure. These rates aren't in the simulation.", "Co(EtCp)2": {"fastest_at_400_°C": "Co(EtCp)2 → Co(cyclo[C(CH2)CHCHCHCH])(EtCp) + CH3", "doubts": ["Some of these results are doubtful; see the notes after them."], "log10 of a ceiling on the calculated channels' forward rate per second at 200, 300 and 400 °C": {"ωB97M-V": [-14.2, -8.6, -4.6], "PBE0-D3(BJ)": [-12.2, -7.0, -3.3], "r²SCAN-D4": [-6.2, -2.0, 0.9], "ωB97M(2)": [-1.8, 1.6, 4.0]}, "notes_on_the_results": {"doubts": ["The energy of Co(EtCp)2 → Co(cyclo[C(CH2)CHCHCHCH])(EtCp) + CH3 by ωB97M(2) lies 40 kJ/mol outside the other functionals' 238 to 310 (all electronic). Either side may be wrong."]}}, "SiCl4": {"fastest_at_400_°C": "SiCl4 → SiCl3 + Cl", "log10 of a ceiling on the calculated channels' forward rate per second at 200, 300 and 400 °C": {"ωB97M-V": [-33.7, -25.2, -19.3], "PBE0-D3(BJ)": [-31.8, -23.6, -18.0], "r²SCAN-D4": [-31.6, -23.5, -17.9], "ωB97M(2)": [-33.3, -24.9, -19.1], "CCSD(T)": [-32.7, -24.4, -18.6]}}, "H2": {"fastest_at_400_°C": "H2 → 2 H", "log10 of a ceiling on the calculated channels' forward rate per second at 200, 300 and 400 °C": {"ωB97M-V": [-39.8, -31.6, -25.8], "PBE0-D3(BJ)": [-38.0, -30.1, -24.5], "r²SCAN-D4": [-39.4, -31.3, -25.6], "ωB97M(2)": [-39.8, -31.6, -25.8], "CCSD(T)": [-40.2, -31.9, -26.1]}}}}, "simulated_growth": {"about": "Simulated every 25 °C. Growth is the metal's atoms a nm² in the last cycle, and counts from 0.15. It's unlimited, as in chemical vapour deposition, if it's over 30 or if a dose of the precursor by itself still deposits over a quarter as much after 200 to 1,900 s of it, on the shared steps, which lack any traps or routes that this cycle's add. That deposit may then still be changing, by tenfold or more. What one reactant deposits otherwise is named at about that share, and etching is a net loss of the metal. Such rates assume an endless supply of gas. Self-limited growth needn't be saturated, since the cycle may clear the residues that stop a reactant by itself. A window is where growth is self-limited, the metal's share of the deposit is within 9 at.% of the film's, the precursor doesn't go on depositing with its residues, and no foreign solid is named. One is named only if it's favoured at the end of every dose (in unlimited growth, of the precursor's), among the elements and the incomplete set of compounds, nearly all binary, that were calculated. The face also has to hold over one atom a nm² of each of its foreign elements, even if only in whole ligands, so a solid may be favoured within a window too. Of several, the one that gains most for each of its atoms is named, though another may be more stable. All four functionals put every checked deposition from a halide, a carbonyl or RuO4 too far uphill, by about half of its enthalpy's mean size, so a lack of growth, or etching, may be false even where they agree.", "doubt": "Any metal from the precursor by itself grows at this compound face's rates, though it would soon cover the face, so such growth may be false. The precursor's carbon has no sink in the model's main runs, so any that stays shuts the face, and limits the growth by assumption. A lack of deposition by the precursor alone, or a window's upper end, is therefore no sign that it's stable. In the other limit, if its carbon can also become graphite with no barrier, which may be too easy, the precursor alone first goes on depositing at 400 °C in rev-vdW-DF2. Only bare C atoms and chains become graphite, so any other fragments can jam the face, and delay that by over 100 K. ", "rev-vdW-DF2": {"outcomes": {"50 to 125 °C": "no growth of CoSi2", "150 to 375 °C": "no growth of CoSi2, with solid SiC favoured", "400 °C": "no growth of CoSi2, with solid C favoured", "425 °C": "self-limited growth, with solid C favoured", "450 °C": "self-limited growth, off the film's composition, with solid C favoured", "475 to 500 °C": "self-limited growth, off the film's composition, with solid C favoured; a dose converts or removes nearly all of the main solid within reach, so the amounts may depend on that assumed depth", "525 to 600 °C": "self-limited growth, off the film's composition; a dose converts or removes nearly all of the main solid within reach, so the amounts may depend on that assumed depth", "625 to 650 °C": "self-limited growth, off the film's composition"}, "°C": [100, 150, 200, 250, 300, 350, 400], "Co in a cycle": [0, 0, 0.0072, 0.01, 0.0082, 0.006, 0.081], "Si in a cycle": [0, 0, 0, 0.023, 0.017, 0.012, 0.16], "Co from the precursor alone, with no sink for its carbon": [0, 0, 0, 0, 0, 0, 0], "Co from the precursor alone, if its residues can form solids, and its carbon graphite, with no barrier": [0, 0, 0, 0, 0.0054, 0.017, 0.19], "still_changing_in_the_last_cycle": "275 to 300 and 350 °C", "C left in broken ligands by its first dose": [17, 17, 17, 17, 17, 17, 17], "at_400_°C_where_the_cycles_give_no_growth": {"left_on_each_nm2": {"Si*": 14, "CHCHCCC*": 2.8, "Co*": 2.7, "cyclo[CCCHCHCH]*": 0.49}, "most_limiting_step": "None was found within a few cycles, but making CH2CH* + H* → C2H4* ten times faster both ways helps later. Over the last 20 of 200 more cycles the mean growth is 0.12 with that haste, and 0.081 without. No other step was followed so long."}}, "r²SCAN+rVV10": {"outcomes": {"50 to 350 °C": "no growth of CoSi2", "375 to 400 °C": "no growth of CoSi2, with solid SiC favoured", "425 to 475 °C": "self-limited growth, with solid SiC favoured", "500 °C": "self-limited growth", "525 to 550 °C": "self-limited growth, off the film's composition", "575 to 650 °C": "self-limited growth, off the film's composition; a dose converts or removes nearly all of the main solid within reach, so the amounts may depend on that assumed depth"}, "°C": [100, 150, 200, 250, 300, 350, 400], "Co in a cycle": [0, 0, 0.03, 0.041, 0.036, 0.0098, 0.063], "Si in a cycle": [0, 0, 0, 0.026, 0.072, 0.02, 0.12], "Co from the precursor alone, with no sink for its carbon": [0, 0, 0, 0, 0, 0, 0], "Co from the precursor alone, if its residues can form solids, and its carbon graphite, with no barrier": [0, 0, 0, 0, 0, 0.036, 0.63], "still_changing_in_the_last_cycle": "200 and 325 to 375 °C", "earlier_cycles_that_did_grow_where_the_last_doesn't,_if_ten_or_more": {"400 °C": 12}, "C left in broken ligands by its first dose": [17, 17, 17, 17, 17, 17, 17], "at_400_°C_where_the_cycles_give_no_growth": {"left_on_each_nm2": {"Si*": 13, "CHCHCCC*": 3.3, "Co*": 3.2, "SiCl*": 0.71}, "most_limiting_step": "CHCHCCC* → CCC* + C2H2*, in the dose and purge of H2. Its barrier on the bare face is 2.15 eV. Made ten times faster both ways, it raises the growth a few cycles later from 0.063 to 0.33, the most of 32 tried that pile up no residue. Over the last 20 of 200 more cycles the mean growth is 0.38 with that haste, and 0.063 without."}}, "optB88-vdW": {"outcomes": {"50 to 125 °C": "no growth of CoSi2", "150 to 375 °C": "no growth of CoSi2, with solid SiC favoured", "400 °C": "no growth of CoSi2, with solid C favoured; a dose converts or removes nearly all of the main solid within reach, so the amounts may depend on that assumed depth", "425 to 475 °C": "self-limited growth, off the film's composition, with solid C favoured; a dose converts or removes nearly all of the main solid within reach, so the amounts may depend on that assumed depth", "500 °C": "self-limited growth, off the film's composition, with solid C favoured", "525 to 650 °C": "self-limited growth, off the film's composition"}, "°C": [100, 150, 200, 250, 300, 350, 400], "Co in a cycle": [0, 0.0053, 0.01, 0.019, 0.021, 0.017, 0.035], "Si in a cycle": [0, 0, 0.019, 0.038, 0.042, 0.034, 0.023], "Co from the precursor alone, with no sink for its carbon": [0, 0, 0, 0, 0, 0.014, 0], "Co from the precursor alone, if its residues can form solids, and its carbon graphite, with no barrier": [0, 0, 0, 0, 0.022, 0.026, 0.11], "C left in broken ligands by its first dose": [17, 17, 17, 17, 17, 17, 17], "at_400_°C_where_the_cycles_give_no_growth": {"left_on_each_nm2": {"Co*": 5.0, "CHCHCCC*": 2.6, "CoCl*": 1.5, "cyclo[CCCHCHCH]*": 0.95}, "most_limiting_step": "cyclo[C(CHCH3)CHCHCHCH]* → cyclo[C(CHCH3)CHCHCHCH](g), in the dose and purge of Co(EtCp)2. Its barrier on the bare face is 2.15 eV. Made ten times faster both ways, it raises the growth a few cycles later from 0.035 to 0.14, the most of 26 tried that pile up no residue. Over the last 20 of 200 more cycles the mean growth is 0.15 with that haste, and 0.035 without."}}, "RPBE": {"outcomes": {"50 to 650 °C": "no growth of CoSi2"}, "°C": [100, 150, 200, 250, 300, 350, 400], "Co in a cycle": [0, 0, 0, 0, 0, 0, 0], "Si in a cycle": [0, 0, 0, 0, 0, 0, 0], "Co from the precursor alone, with no sink for its carbon": [0, 0, 0, 0, 0, 0, "etches all within reach"], "Co from the precursor alone, if its residues can form solids, and its carbon graphite, with no barrier": [0, 0, 0, 0, 0, 0, 0], "where_the_film_loses_almost_only_Si,_which_can't_last": "450 to 650 °C", "C left in broken ligands by its first dose": [0, 0, 0, 0, 0, 0, 0], "at_400_°C_where_the_cycles_give_no_growth": {"left_on_each_nm2": {"Si*": 10, "Co*": 4.6}}}, "rev-vdW-DF2, if every adsorbate crowds every other": {"50 to 75 °C": "no growth of CoSi2", "100 to 325 °C": "no growth of CoSi2, with solid SiC favoured", "350 to 450 °C": "no growth of CoSi2, with solid C favoured", "475 to 650 °C": "no growth of CoSi2"}, "rev-vdW-DF2, if a metal atom can join or leave the film with one halogen, as at a kink": {"50 to 125 °C": "no growth of CoSi2", "150 to 375 °C": "no growth of CoSi2, with solid SiC favoured", "400 °C": "no growth of CoSi2, with solid C favoured", "425 °C": "self-limited growth, with solid C favoured", "450 °C": "self-limited growth, off the film's composition, with solid C favoured", "475 to 500 °C": "self-limited growth, off the film's composition, with solid C favoured; a dose converts or removes nearly all of the main solid within reach, so the amounts may depend on that assumed depth", "525 to 600 °C": "self-limited growth, off the film's composition; a dose converts or removes nearly all of the main solid within reach, so the amounts may depend on that assumed depth", "625 to 650 °C": "self-limited growth, off the film's composition"}}, "one_simulated_cycle": {"about": "Cycle 100 of rev-vdW-DF2's simulation at 425 °C, on each nm². Only the largest amounts are given.", "doses": [{"dose": "Co(EtCp)2", "gases_given_off_less_taken_up": {"H2(g)": 0.97, "Co(EtCp)2(g)": -0.18, "cyclo[C(CHCH3)CHCHCHCH](g)": 0.057}, "left_after_its_purge": {"Si*": 13, "CHCHCCC*": 3.0, "Co*": 3.0, "cyclo[CCCHCHCH]*": 0.38, "CCC*": 0.22}, "change_in_solids": {"CoSi2(s)": 0.11}}, {"dose": "SiCl4", "gases_given_off_less_taken_up": {"SiCl4(g)": -0.38, "H2(g)": 0.075, "SiCl2(g)": 0.023}, "left_after_its_purge": {"Si*": 11, "CHCHCCC*": 3.2, "Co*": 2.7, "SiCl*": 1.5, "cyclo[CCCHCHCH]*": 0.23, "CCC*": 0.22}, "change_in_solids": {"CoSi2(s)": 0.31, "CoSi(s)": -0.029}}, {"dose": "H2", "gases_given_off_less_taken_up": {"H2(g)": -2.7, "HCl(g)": 1.5, "C2H4(g)": 0.71, "CH4(g)": 0.31, "CH3CCH(g)": 0.078, "CH3CHCH2(g)": 0.03, "C2H2(g)": 0.025}, "left_after_its_purge": {"Si*": 13, "CHCHCCC*": 2.9, "Co*": 2.9, "cyclo[CCCHCHCH]*": 0.16}, "change_in_solids": {"CoSi2(s)": -0.25, "CoSi(s)": 0.021}}]}, "simulated_window_up_to_400_°C": {"rev-vdW-DF2": "none", "r²SCAN+rVV10": "none", "optB88-vdW": "none", "RPBE": "none", "agreement": "No functional has one.", "rev-vdW-DF2, if every adsorbate crowds every other": "none", "rev-vdW-DF2, if a metal atom can join or leave the film with one halogen, as at a kink": "none"}}